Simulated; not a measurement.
{"formula": "Eu2H3Cl", "space_group": "P-3m1", "property": "band gap", "method": {"name": "HSE06, without phonons or spin–orbit coupling", "program": "our DFT code", "known_error": "In our tests on three rock-salt chalcogenides of divalent europium, HSE06's gap was 1 to 1.5 eV narrower than the measured one, and we have no test on its other compounds."}, "notes": ["The least direct gap is taken within one spin.", "With divalent europium this gap depends on the code: VASP's is usually about 0.3 eV narrower than our DFT code's.", "HSE06 with spin–orbit coupling isn't set up here for magnets.", "The remaining notes are on the crystal's structure and ground state.", "r²SCAN can make the volume of a compound of divalent Eu 5% too small.", "r²SCAN puts europium's filled 4f states too high, so the real gap may be much wider than r²SCAN's.", "r²SCAN can choose the wrong magnetic order, or give one to a crystal that really has none."], "caution": "The crystal's structure or ground state is in some doubt; see the notes after the results.", "structure": {"cell": {"a": 4.021, "c": 6.755}, "sites": [["Eu", "2d", "1/3", "2/3", 0.2007], ["H", "1a", 0, 0, 0], ["H", "2d", "1/3", "2/3", 0.8457], ["Cl", "1b", 0, 0, 0.5]], "relaxed_in": "r²SCAN", "starting_structure": "a calculated one from the Materials Project"}, "values": {"band_gap_eV": 1.26, "gap_type": "indirect", "valence_top_at": "A", "conduction_bottom_at": "L", "least_direct_gap_eV": 1.62, "least_direct_gap_at": "A", "band_gap_with_spin_orbit_eV": null}, "ground_state": {"method": "r²SCAN", "program": "our DFT code", "energy_above_hull_meV_per_atom": 10, "band_gap_eV": 0.22, "magnetic_order": "ferromagnetic", "kind_of_order_is_decided_in_this_method": false}, "notes_on_the_results": {"notes": ["Both edges belong to the majority spin.", "The remaining notes are on the crystal's structure and ground state.", "The magnetic order is undecided, since the lowest states are too close to rank with confidence.", "The gap depends on the order: in r²SCAN and on the same k-points, another state, with opposed spins and no net moment, has a gap that is 0.19 eV wider."]}, "run_times": {"this_property": ["Our DFT code, HSE06 single point with band energies (6 atoms, 75 k-points, bands at 3 k-points, spin-polarised): 15 s on 16 vCPUs (AMD EPYC)."]}}